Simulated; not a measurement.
{"formula": "TiNb2O7", "space_group": "Cm", "property": "spin–orbit splittings at the band edges", "method": {"name": "r²SCAN with spin–orbit coupling", "program": "dft", "known_error": "In our tests on 11 semiconductors with no atom heavier than tellurium, r²SCAN's split-off energies were typically 5% under the measured ones (in Carrier and Wei, arXiv:cond-mat/0403409), while its gaps are usually too narrow, and its spin splittings have had only one test against measurement (Sakano et al., arXiv:1205.3005)."}, "notes": ["The bands, and so the gap, were made self-consistent with spin–orbit coupling, with no atom moved.", "The remaining notes are on the crystal's structure and ground state.", "The gap in r²SCAN is typically 20 to 30% too narrow, by our tests."], "values": {"r²SCAN_gap_without_the_coupling_eV": 1.9, "r²SCAN_gap_with_the_coupling_eV": 1.9, "valence_top_at": "Γ", "conduction_bottom_at": "Γ", "valence_spin_splitting_meV": 2, "valence_spin_splitting_coefficient_α_eV_Å": "under 0.05", "conduction_spin_splitting_meV": 0, "conduction_spin_splitting_coefficient_α_eV_Å": "under 0.05"}, "structure": {"cell": {"a": 20.539, "b": 3.77, "c": 12.015, "beta": 120.13}, "sites": [["Ti", "2a", 0, 0, 0], ["Ti", "2a", 0.0789, 0, 0.6451], ["Ti", "2a", 0.2908, 0, 0.3643], ["Nb", "2a", 0.11, 0, 0.3649], ["Nb", "2a", 0.1818, 0, 0.0055], ["Nb", "2a", 0.7069, 0, 0.6413], ["Nb", "2a", 0.8213, 0, 0.0083], ["Nb", "2a", 0.892, 0, 0.6343], ["Nb", "2a", 0.9248, 0, 0.3746], ["O", "2a", 0.0259, 0, 0.4222], ["O", "2a", 0.048, 0, 0.1972], ["O", "2a", 0.0995, 0, 0.0188], ["O", "2a", 0.1261, 0, 0.815], ["O", "2a", 0.1736, 0, 0.6023], ["O", "2a", 0.2067, 0, 0.3805], ["O", "2a", 0.2504, 0, 0.1974], ["O", "2a", 0.2936, 0, 1.003], ["O", "2a", 0.3708, 0, 0.5817], ["O", "2a", 0.4037, 0, 0.3845], ["O", "2a", 0.4991, 0, -0.0004], ["O", "2a", 0.598, 0, 0.6291], ["O", "2a", 0.6261, 0, 0.4234], ["O", "2a", 0.7103, 0, 0.0074], ["O", "2a", 0.7526, 0, 0.8136], ["O", "2a", 0.7898, 0, 0.6196], ["O", "2a", 0.8264, 0, 0.4044], ["O", "2a", 0.8776, 0, 0.1976], ["O", "2a", 0.9014, 0, 0.9899], ["O", "2a", 0.9494, 0, 0.8037], ["O", "2a", 0.9754, 0, 0.5872]], "relaxed_in": "r²SCAN", "starting_structure": "a calculated one from the Materials Project"}, "ground_state": {"method": "r²SCAN", "program": "dft", "energy_above_hull_meV_per_atom": 24, "magnetic_order": "none"}, "notes_on_the_results": {"notes": ["Without the coupling, the valence edge at Γ has three levels within 135 meV. With it, the second pair of levels there lies 51 meV lower than the first, and the third 138 meV lower. The closest fit to one threefold level has a split-off energy of 26 meV. That doesn't count as a value, since unrelated levels can fit so small an energy by chance.", "Without the coupling, the conduction edge isn't a threefold level that lies clear of the other bands, so it gets no split-off energy.", "Spins at the valence edge: the band's two branches lie 1.5 meV apart. The edge lies 0.110 Å⁻¹ from Γ, where time reversal makes them meet, and under 1 meV higher than the band there. Near Γ they have no splitting that is linear in k, or one with a coefficient under 0.05 eV Å.", "Spins at the conduction edge: the band's two branches lie within 1 meV of each other. Near Γ they have no splitting that is linear in k, or one with a coefficient under 0.05 eV Å.", "The remaining notes are on the crystal's structure and ground state.", "Another structure of this formula, one from the Materials Project in space group P1, lies 19 meV per atom below the crystal."]}, "run_times": {"this_property": ["r²SCAN+SOC single point with band energies (30 atoms, 24 k-points, with a search for the band edges over many further k-points): 87 s on 16 vCPUs (AMD EPYC)."]}}